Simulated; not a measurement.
{"title": "Cl₂ breaking its Cl–Cl bond, on bare rutile TiO₂(110)", "sort": "an etchant's dissociation", "process": "chemical etching, by neutral molecules or atoms in a vacuum, with no ions, light or solvent", "equation": "the surface + Cl₂(g) → Cl (on 1 O) + Cl (on 1 Ti)", "notation": "A star marks an atom that is bound to the rest of the solid, a dot a dangling bond, and (g) one molecule or atom in the gas.", "surface": "bare rutile TiO₂(110).", "molecules": ["Cl₂, chlorine"], "series": [{"series": "A molecule breaks one of its bonds on a bare surface (the surface: bare rutile TiO₂(110))", "what_changes": "the etchant", "here": "Cl₂"}, {"series": "A molecule breaks one of its bonds on a bare surface (the etchant: Cl₂)", "what_changes": "the surface and its site", "here": "bare rutile TiO₂(110)"}], "method": {"slab": "The slab was cut from the bulk crystal, with 3 trilayers, of which the lowest is held. Its back has split water, which stands in for the crystal below. For this record DFT relaxed all but the 54 held atoms of the slab's 126 (Ti₃₆H₁₂O₇₈), in a periodic cell of 10.97 by 10.97 Å at 72° (1.15 nm²) that is 25 Å high.", "dft": "Plane-wave PAW DFT, with a cutoff of 540 eV (around which the plane waves fade out), a 2×2 mesh of k-points shifted from Γ by 0.5 and 0.5 of a step, Gaussian smearing of 0.01 eV and a dipole correction. Each gas is one molecule in a box, at the same cutoff. Structures were converged on r²SCAN+rVV10's own forces, to 0.03 eV/Å unless a doubt says otherwise, by our optimiser, in which a learned potential only chooses the next point. Each energy is then a single point with a search for lower electronic states, magnetic ones included. The values in HSE06-D3(BJ), rev-vdW-DF2, RPBE and ωB97M-V are such single points on r²SCAN+rVV10's structures, and not those methods' own minima or saddles. RPBE has no dispersion term, so can put a state that dispersion binds, as it does a large adsorbed molecule, far too high.", "search": "Paths were searched with the potential PET-MAD (PET-MAD-S 1.6, learned from r²SCAN without spin), with D3(BJ) added. From 1 choice of reacting atoms it relaxed 104 poses with the bonds half made, tried to climb from 10 of them to saddles, and drove the bonds from 10 other starts, and found 20 paths, repeats included. 2 of the lowest paths were then tried in DFT. The record gives one that runs downhill from the gas if there is one, and otherwise the lowest, preferring those without side reactions. Each saddle has a negative curvature in DFT, and was followed down on both sides. A lower path, or another reaction altogether, may exist. Any barrier between the gas and the path's start wasn't searched for in DFT. Beside those counts, a second search from 26 new starts, with another learned potential, offered DFT one further path. The lowest product was sought from poses of the whole gas, and then by 424 relaxations in another learned potential, with the fragments set down at random sites or as in like cases' products. DFT relaxed 2 of the forms that those searches gave. The times that are listed leave out those searches' runs on the potentials.", "zero_point_terms": "They are harmonic, from the vibrations of 11 atoms at and around the reacting bonds, with all the others held.", "warnings": "The optimiser's points go through the program's interface for dynamics, which can warn of a trajectory's energy whenever the search jumps to an unrelated structure. A real change of electronic state at a given structure shows against its single point, and is then listed as a doubt."}, "known_errors": ["This sort of step hasn't been checked against measurements. Where 17 saddles from the same search were set against experiments, mostly for small molecules on silicon and metals, r²SCAN+rVV10's energy from the gas was off by 0.38 eV on average (70% of their mean size), and too low in 16.", "In a random 44 steps with a whole barrier, a harder search from another seed moved that by a mean 0.04 eV (3%), and lowered no highest saddle by over 0.05 eV, but in two it found only a barrier 0.3 or 0.5 eV (5 or 48%) higher. Of eight with a partial or stray path, it lowered one by 1.05 eV (75% of those barriers' mean). Of 11 with no barrier, it gave a saddle in one. ", "Energies are electronic ones, extrapolated to no smearing, with no zero-point, thermal or entropy terms and no spin–orbit coupling. They hold for this slab and coverage, and the slab's size wasn't varied for this case.", "The usual search tries only some starts, at nearby pairs of sites, so for a dissociation it can miss a much easier route, such as an attack from another side or by a farther atom."], "doubts": ["Some of these results are doubtful; see the notes after them."], "reacting_bonds": {"mechanism_searched": "One Cl–Cl bond parts. The halves were drawn towards open atoms of the surface, but are free to end anywhere, or to part further.", "site_and_mechanism": "with Cl drawn to Ti and Cl to O", "bonds_to_break": ["Cl127–Cl128"], "pairs_that_the_search_drew_together": ["Ti97–Cl127", "O121–Cl128"]}, "outcome": "One saddle was found on the path.", "values": [{"quantity": "barrier", "definition": "The energy of the saddle less that of the adsorbed complex. The path itself starts 0.07 eV above the latter, and no barrier between those two was calculated.", "eV": {"r²SCAN+rVV10": 0.62, "HSE06-D3(BJ)": 0.85, "rev-vdW-DF2": 0.57, "RPBE": 0.85, "ωB97M-V": 1.19}, "agreement": "The slab's 4 methods with dispersion span 0.62 eV, or 100% of r²SCAN+rVV10's value.", "zero_point_term_to_add_eV": {"r²SCAN+rVV10": -0.02}}, {"quantity": "saddle's energy from the gas", "definition": "The energy of the saddle less that of the reactants apart. It's negative where the saddle lies below the gas's level.", "eV": {"r²SCAN+rVV10": 0.04, "HSE06-D3(BJ)": 0.25, "rev-vdW-DF2": 0.1, "RPBE": 1.1, "ωB97M-V": 0.61}, "agreement": "The slab's 4 methods with dispersion agree on the sign, and span 0.57 eV. RPBE, without dispersion, has the same sign as r²SCAN+rVV10.", "zero_point_term_to_add_eV": {"r²SCAN+rVV10": 0.0}}, {"quantity": "reverse barrier", "definition": "The energy of the saddle less that of the path's end.", "eV": {"r²SCAN+rVV10": 0.78, "HSE06-D3(BJ)": 1.02, "rev-vdW-DF2": 0.66, "RPBE": 0.88, "ωB97M-V": 1.32}, "agreement": "The slab's 4 methods with dispersion span 0.66 eV, or 85% of r²SCAN+rVV10's value.", "zero_point_term_to_add_eV": {"r²SCAN+rVV10": -0.02}}, {"quantity": "largest rise", "definition": "Each method's own largest rise from one state to a later one, between the reactants and the products, among the states that it calculated. In r²SCAN+rVV10 it's from the adsorbed complex to the saddle.", "eV": {"r²SCAN+rVV10": 0.62, "HSE06-D3(BJ)": 0.85, "rev-vdW-DF2": 0.57, "RPBE": 1.1, "ωB97M-V": 1.19}, "agreement": "The slab's 4 methods with dispersion span 0.62 eV, or 100% of r²SCAN+rVV10's value.", "zero_point_term_to_add_eV": {"r²SCAN+rVV10": -0.02}}, {"quantity": "adsorption energy", "definition": "The energy of the adsorbed complex less that of the reactants apart. It's negative where the gas binds, before it reacts. Only places near the reacting sites were searched.", "eV": {"r²SCAN+rVV10": -0.58, "HSE06-D3(BJ)": -0.6, "rev-vdW-DF2": -0.47, "RPBE": 0.25, "ωB97M-V": -0.59}, "agreement": "The slab's 4 methods with dispersion agree on the sign, and span 0.13 eV, or 22% of r²SCAN+rVV10's value. RPBE, without dispersion, has the opposite sign to r²SCAN+rVV10.", "zero_point_term_to_add_eV": {"r²SCAN+rVV10": 0.03}}, {"quantity": "reaction energy", "definition": "The energy of the path's end less that of the reactants apart. It's negative where the step releases energy. The product is the minimum in which this path ends, and may not be the lowest.", "eV": {"r²SCAN+rVV10": -0.74, "HSE06-D3(BJ)": -0.76, "rev-vdW-DF2": -0.56, "RPBE": 0.22, "ωB97M-V": -0.71}, "agreement": "The slab's 4 methods with dispersion agree on the sign, and span 0.20 eV, or 27% of r²SCAN+rVV10's value. RPBE, without dispersion, has the opposite sign to r²SCAN+rVV10.", "zero_point_term_to_add_eV": {"r²SCAN+rVV10": 0.02}}], "rate_constants": {"about": "log₁₀ of rates in s⁻¹ over one saddle at one site, by harmonic transition-state theory. Each takes its method's energies, and r²SCAN+rVV10's quantum vibrations of the atoms that the zero-point terms cover, with those under 50 cm⁻¹ raised to that. The spread is that of the methods with dispersion. It isn't the whole error, since tunnelling, other paths, anharmonic motion and the other atoms' entropy are left out. None is given where a barrier is too low for the theory, or from a molecule that the method binds by under 3kT. They haven't been checked against measurements, and aren't rates of growth or etching.", "tables": [{"of": "From the gas over the saddle. It's for a free site and an ideal gas at 1 Torr, and holds while adsorbed molecules mostly desorb again. None is given where they would mostly fill the site.", "rates": [{"celsius": 25, "log10_per_second": {"r²SCAN+rVV10": 0.5, "HSE06-D3(BJ)": -3.0, "rev-vdW-DF2": -0.5, "RPBE": -17.4, "ωB97M-V": -9.1}, "spread_in_decades": 9.6}, {"celsius": 250, "log10_per_second": {"r²SCAN+rVV10": 1.0, "HSE06-D3(BJ)": -1.0, "rev-vdW-DF2": 0.5, "RPBE": -9.1, "ωB97M-V": -4.4}, "spread_in_decades": 5.4}, {"celsius": 600, "log10_per_second": {"r²SCAN+rVV10": 1.5, "HSE06-D3(BJ)": 0.3, "rev-vdW-DF2": 1.2, "RPBE": -4.6, "ωB97M-V": -1.8}, "spread_in_decades": 3.3}]}, {"of": "From the adsorbed complex over the saddle. The molecule can desorb instead, so this doesn't rank gases by how readily they react.", "rates": [{"celsius": 25, "log10_per_second": {"r²SCAN+rVV10": 1.4, "HSE06-D3(BJ)": -2.5, "rev-vdW-DF2": 2.3, "RPBE": null, "ωB97M-V": -8.3}, "spread_in_decades": 10.6}, {"celsius": 250, "log10_per_second": {"r²SCAN+rVV10": 5.8, "HSE06-D3(BJ)": 3.5, "rev-vdW-DF2": 6.3, "RPBE": null, "ωB97M-V": 0.2}, "spread_in_decades": 6.1}, {"celsius": 600, "log10_per_second": {"r²SCAN+rVV10": 8.1, "HSE06-D3(BJ)": 6.8, "rev-vdW-DF2": 8.4, "RPBE": null, "ωB97M-V": 4.8}, "spread_in_decades": 3.6}]}, {"of": "Backwards from the path's end over the saddle.", "rates": [{"celsius": 25, "log10_per_second": {"r²SCAN+rVV10": -0.9, "HSE06-D3(BJ)": -4.8, "rev-vdW-DF2": 1.2, "RPBE": -2.5, "ωB97M-V": -10.0}, "spread_in_decades": 11.2}, {"celsius": 250, "log10_per_second": {"r²SCAN+rVV10": 4.7, "HSE06-D3(BJ)": 2.4, "rev-vdW-DF2": 5.9, "RPBE": 3.7, "ωB97M-V": -0.5}, "spread_in_decades": 6.4}, {"celsius": 600, "log10_per_second": {"r²SCAN+rVV10": 7.7, "HSE06-D3(BJ)": 6.3, "rev-vdW-DF2": 8.4, "RPBE": 7.1, "ωB97M-V": 4.6}, "spread_in_decades": 3.8}]}]}, "notes": ["A separate search over sites and conformers found no product of this equation alone that lies more than 0.05 eV below this path's."], "states": {"about": "All of these are r²SCAN+rVV10's, unless a key names another method. An atom's number is its place in the cell, and a bonded neighbour is any atom within about 1.3 times the sum of the covalent radii, which at a saddle can be a mere contact. Energies count from the surface before the step, with any arriving gas far away. An imaginary wavenumber is from DFT's curvature along a direction that the optimiser's model gave, so its size is a lower limit. A slab's gap and edges are those of the whole thin slab at its k-points, surface states and underside included, so they aren't the material's own. Those points omit Γ, so they can overstate even the slab's gap, and serve only to compare states. Where a molecule has no bound empty level, its LUMO is a state of its box. The dipole is the whole cell's, and is positive where its positive end is on top.", "in_order": [{"state": "the surface before the step", "is": "a minimum", "bonded_neighbours_Å": {"Ti97": "O85 1.80, O114 1.94, O109 1.94, O118 1.94, O117 1.94", "O121": "Ti108 1.82, Ti103 1.82"}, "bader_charges_e": {"Ti97": 2.33, "O121": -1.04}, "gap_eV": {"r²SCAN+rVV10": 2.38, "HSE06-D3(BJ)": 3.51}, "band_edges_from_the_vacuum_eV": {"r²SCAN+rVV10": {"highest_filled": -7.6, "lowest_empty": -5.22}, "HSE06-D3(BJ)": {"highest_filled": -8.34, "lowest_empty": -4.82}}, "dipole_e_Å": -0.52}, {"state": "the arriving gas", "is": "a molecule of Cl₂", "lengths_Å": {"Cl127–Cl128": 1.99}, "bonded_neighbours_Å": {"Cl127": "Cl128 1.99", "Cl128": "Cl127 1.99"}, "bader_charges_e": {"Cl127": 0.0, "Cl128": 0.0}, "homo_lumo_gap_eV": {"r²SCAN+rVV10": 3.47, "HSE06-D3(BJ)": 4.75}}, {"state": "the adsorbed complex", "is": "a minimum off the path, the lowest that was found with the gas whole, which may lie at another site", "energy_eV": -0.58, "lengths_Å": {"Cl127–Cl128": 1.99, "Cl128–Ti98": 2.97, "Cl127–Ti97": 2.99}, "bonded_neighbours_Å": {"Ti97": "O85 1.81, O109 1.93, O118 1.93, O114 1.95, O117 1.95", "Ti98": "O86 1.81, O109 1.93, O118 1.93, O110 1.95, O119 1.95", "Cl127": "Cl128 1.99", "Cl128": "Cl127 1.99"}, "bader_charges_e": {"Ti97": 2.32, "Ti98": 2.32, "Cl127": 0.03, "Cl128": 0.02, "sum over the atoms from the gas": 0.05}, "gap_eV": {"r²SCAN+rVV10": 2.09, "HSE06-D3(BJ)": 3.44}, "dipole_e_Å": -0.26}, {"state": "the path's start", "is": "a minimum", "energy_eV": -0.51, "lengths_Å": {"Cl127–Cl128": 2.01, "Ti97–Cl127": 3.92, "O121–Cl128": 2.8}, "other_bonds_since_the_reactants": "Ti97–Cl128 formed"}, {"state": "the saddle", "is": "a saddle", "energy_eV": 0.04, "lengths_Å": {"Cl127–Cl128": 2.26, "Ti97–Cl127": 2.66, "O121–Cl128": 1.93}, "imaginary_wavenumber_per_cm": 132, "bonded_neighbours_Å": {"Ti97": "O109 1.94, O114 1.94, O118 1.97, O117 1.97, O85 2.11, Cl128 2.56, Cl127 2.66", "O121": "Cl128 1.93, Ti108 1.97, Ti103 1.97", "Cl127": "Cl128 2.26, Ti97 2.66", "Cl128": "O121 1.93, Cl127 2.26, Ti97 2.56"}, "bader_charges_e": {"Ti97": 2.32, "O121": -0.97, "Cl127": -0.31, "Cl128": 0.11, "sum over the atoms from the gas": -0.21}, "gap_eV": {"r²SCAN+rVV10": 2.4, "HSE06-D3(BJ)": 3.56}, "dipole_e_Å": -0.55}, {"state": "the path's end", "is": "a minimum", "energy_eV": -0.74, "lengths_Å": {"Cl127–Cl128": 4.16, "Ti97–Cl127": 2.22, "O121–Cl128": 1.67}, "bonded_neighbours_Å": {"Ti97": "O109 1.95, O114 1.95, O118 1.96, O117 1.96, O85 2.28, Cl127 2.22", "O121": "Cl128 1.67, Ti108 2.06, Ti103 2.06", "Cl127": "Ti97 2.22", "Cl128": "O121 1.67"}, "bader_charges_e": {"Ti97": 2.31, "O121": -0.91, "Cl127": -0.52, "Cl128": 0.25, "sum over the atoms from the gas": -0.27}, "gap_eV": {"r²SCAN+rVV10": 2.4, "HSE06-D3(BJ)": 3.56}, "dipole_e_Å": -0.64, "other_bonds_since_the_reactants": "O85–Ti97 parted"}]}, "structures": {"about": "Positions in Å of the reacting groups and the atoms that hold them, with the vacuum along +z. The minima and saddles are r²SCAN+rVV10's. The slab is periodic in its plane, so two bonded atoms may be printed a cell apart.", "the path's start": "O85 3.33 10.44 12.86; Ti97 3.31 10.48 14.68; Ti103 2.60 13.96 15.00; Ti108 0.20 12.21 15.00; O109 3.80 12.35 14.86; O114 1.37 10.57 14.87; O117 2.84 8.62 14.99; O118 5.22 10.36 14.99; O121 1.46 13.01 16.07; Cl127 3.96 9.67 18.46; Cl128 2.89 11.06 17.49", "the saddle": "O85 3.33 10.46 12.90; Ti97 3.28 10.51 15.01; Ti103 2.65 14.03 14.90; Ti108 0.12 12.18 14.90; O109 3.82 12.37 14.81; O114 1.35 10.56 14.81; O117 2.84 8.59 14.92; O118 5.25 10.36 14.93; O121 1.44 13.02 16.09; Cl127 3.72 9.92 17.57; Cl128 2.41 11.70 17.10", "the path's end": "O85 3.33 10.46 12.84; Ti97 3.32 10.46 15.13; Ti103 2.72 14.03 14.85; Ti108 0.10 12.11 14.85; O109 3.80 12.34 14.90; O114 1.39 10.58 14.90; O117 2.84 8.57 14.91; O118 5.27 10.34 14.91; O121 1.41 13.07 16.12; Cl127 3.31 10.47 17.34; Cl128 0.86 13.82 17.50"}, "notes_on_the_results": {"doubts": ["Binding on this face swings with the number of layers. On the bare slab, split water is bound about 0.1 eV (8%) more strongly than the mean for six and seven layers, and NH₃ within 2% of it. The slab's highest filled level lies in its lower half, about 0.3 eV inside the upper half's gap."]}, "run_times": ["search for the step's paths with the learned potential PET-MAD and D3(BJ) (128 atoms): 1,132 s on 16 vCPUs (Intel Xeon).", "starts for a second search with the learned potential PET-MAD and D3(BJ) (128 atoms): 430 s on 8 vCPUs (AMD EPYC).", "searches for saddles and their ends with a learned potential, and not DFT (128 atoms): 49 s on one shared H100.", "single points on a second search's paths with the learned potential PET-MAD and D3(BJ) (128 atoms): 64 s on 4 vCPUs (AMD EPYC).", "r²SCAN+rVV10 relaxation, with the learned potential PET-MAD choosing the steps, 5 runs (126 to 128 atoms): 69 to 182 s each on 16 vCPUs (AMD EPYC, AMD EPYC 9755, Intel Xeon 6975P-C).", "r²SCAN+rVV10 single point, with a search for lower electronic states, 8 runs (126 to 128 atoms): 163 to 893 s each on 16 vCPUs (AMD EPYC, AMD EPYC 9755, Intel Xeon).", "r²SCAN+rVV10 relaxation of a molecule in the DFT code, with the learned potential PET-MAD choosing the steps (2 atoms): 11 s on 8 vCPUs (AMD EPYC).", "r²SCAN+rVV10 single point of a molecule in the DFT code, with a search for lower electronic states (2 atoms): 11 s on 8 vCPUs (AMD EPYC).", "r²SCAN+rVV10 search for saddles and their ends in the DFT code, with the learned potential PET-MAD choosing the steps (128 atoms): 1,788 s on 16 vCPUs (Intel Xeon 6975P-C).", "rev-vdW-DF2 single point of a molecule in the DFT code, with a search for lower electronic states (2 atoms): 10 s on 8 vCPUs (AMD EPYC).", "RPBE single point of a molecule in the DFT code, with a search for lower electronic states (2 atoms): 5 s on 8 vCPUs (AMD EPYC).", "HSE06-D3(BJ) single point of a molecule in the DFT code, with a search for lower electronic states (2 atoms): 11 s on 8 vCPUs (AMD EPYC).", "ωB97M-V single point of a molecule in the DFT code, with a search for lower electronic states (2 atoms): 27 s on 8 vCPUs (AMD EPYC).", "rev-vdW-DF2 single point, with a search for lower electronic states (126 atoms): 87 s on 16 vCPUs (AMD EPYC).", "RPBE single point, with a search for lower electronic states (126 atoms): 186 s on 16 vCPUs (Intel Xeon).", "HSE06-D3(BJ) single point, with a search for lower electronic states (126 atoms): 1,221 s on 16 vCPUs (AMD EPYC).", "ωB97M-V single point, with a search for lower electronic states (126 atoms): 9,147 s on 16 vCPUs (Intel Xeon).", "rev-vdW-DF2 single points on 3 structures in the DFT code, with a search for lower electronic states (128 atoms): 927 s on 16 vCPUs (Intel Xeon).", "RPBE single points on 3 structures in the DFT code, with a search for lower electronic states (128 atoms): 505 s on 16 vCPUs (Intel Xeon).", "HSE06-D3(BJ) single points on 3 structures in the DFT code, with a search for lower electronic states (128 atoms): 3,511 s on 16 vCPUs (AMD EPYC).", "ωB97M-V single points on 3 structures in the DFT code, with a search for lower electronic states (128 atoms): 21,340 s on 16 vCPUs (Intel Xeon).", "r²SCAN+rVV10 force constants by finite differences in the DFT code, 4 runs (126 to 128 atoms): 1,099 to 4,574 s each on 16 vCPUs (AMD EPYC, AMD EPYC 9755, Intel Xeon).", "r²SCAN+rVV10 force constants by finite differences in the DFT code (2 atoms): 37 s on 8 vCPUs (AMD EPYC)."]}